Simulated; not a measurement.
{"formula": "Na2PuZr2Te6", "space_group": "C2/m", "property": "altermagnetism and spin splitting", "method": {"name": "r²SCAN+rVV10", "program": "dft", "known_error": "Its classing of a given order agreed with a second analysis for all 137 antiferromagnets in our tests, so it is as sure as the calculated order and structure."}, "notes": ["These values belong to the calculated collinear order, which may well not be the real one, and another order would have others.", "The values leave out spin–orbit coupling.", "The remaining notes are on the crystal's structure and ground state.", "A partly filled 5f shell has several states in r²SCAN, and a calculation can end in one that is up to 0.1 eV per atom above the lowest, with another gap and another ranking of the magnetic orders. In our tests, r²SCAN's volumes for metals with moments on plutonium ran from 6% too small to 10% too large.", "The moments on plutonium are the spins alone, without the orbital moment, which opposes the spin and is usually as large or larger. The real moments on plutonium, and their order, may be quite different, and in many such metals they vanish. With five 5f electrons plutonium's real moment is about 1 μB at most, and with six it is zero, so a larger spin here doesn't mean a larger real moment.", "DFT can miss strong correlation in the 5f bands of plutonium, so the real states at the Fermi level may be quite different.", "r²SCAN+rVV10 can give a metal moments that are too large, or that the real one lacks, and can choose the wrong order."], "caution": "The crystal's structure or ground state is in some doubt; see the notes after the results.", "values": {"is_altermagnet": false, "largest_spin_moment_within_a_sphere_μB": 5.1}, "structure": {"cell": {"a": 7.242, "b": 12.792, "c": 7.853, "beta": 107.79}, "sites": [["Na", "4g", 0, 0.1573, 0], ["Pu", "2c", 0, 0, 0.5], ["Zr", "4h", 0, 0.332, 0.5], ["Te", "4i", 0.2818, 0, 0.2681], ["Te", "8j", 0.2515, 0.1757, 0.733]], "relaxed_in": "r²SCAN+rVV10", "starting_structure": "a calculated one from the Alexandria database"}, "ground_state": {"method": "r²SCAN+rVV10", "program": "dft", "energy_above_hull_meV_per_atom": 31, "magnetic_order": "antiferromagnetic", "kind_of_order_is_decided_in_this_method": false}, "notes_on_the_results": {"notes": ["In the calculated order, spins are parallel out to 7.35 Å, and opposed in all of the Pu–Pu pairs at 7.85 Å and in all at 8.91 Å. The real crystal's pattern can be another.", "It isn't an altermagnet, since a translation takes one spin's atoms to the other's, which makes the two spins' bands the same at every k-point. None of the orders that were searched is one.", "The remaining notes are on the crystal's structure and ground state.", "The magnetic order is undecided, since the lowest states are too close to rank with confidence."]}}